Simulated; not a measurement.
{"material": "amorphous SiO₂/largely crystalline HfO₂ with an oxide layer of 75% Lu and 25% Nb", "family": "dipole layers between amorphous silica and largely crystalline hafnia", "design": {"dopant": "Lu", "codopant": "Nb", "share": 25}, "added_cations_1e14_per_cm2": {"Lu": 5.44, "Nb": 1.81}, "method": "Learned potentials made this structure. NEP89 quenched the two films, and PET-MAD relaxed them, and then, with every mass set to 25 u, melted the middle of the stack at 5000 K, held it at 3200 K for 4.5 ps, cooled it to 1400 K in 9 ps and then to 100 K, and relaxed it. r²SCAN at 500 eV (PAW, Γ point, dipole correction) then relaxed it for up to 12 steps, towards 0.12 eV/Å. Atoms tagged 0 stayed where the potentials put them, and those tagged 2 moved as one body. The undoped stacks' and crystalline oxides' values were calculated beforehand in the DFT code, with the same PAW files. A threshold shift is the vacuum step of a blank, which is the same stack with a layer of HfO₂, less this stack's.", "check_against_measurements": "This method missed its check: for six elements, differences between mean shifts were 0.32 V off, where 0.25 was allowed and predicting no change gives 0.44. That supports a large change's direction, and not its size. The other quantities are unchecked. No measured shift was compared for Lu. No measured shift was compared for Nb.", "limits": "There is no silicon channel, gate metal or fixed charge, and the layer was put at the interface by hand. The potentials have no explicit long-range electrostatics. PET-MAD's energies favour large dipoles more than r²SCAN's do, so it probably exaggerates differences between layers. The slab's free faces can set its gap. The melt's height is fixed by an assumed volume for each oxide, which the added thickness mostly repeats.", "note": "This is one small glass. Its step scatters from glass to glass by 0.6 to 1.2 V, depending on the layer, so only the mean of many is a prediction. A state's shares are as the DFT code divides it among the atoms, and another division would give other shares.", "zero_of_the_shifts": "The blank only adds HfO₂ to HfO₂, which should shift nothing, yet its vacuum step lies 0.26 ± 0.05 V from that of the stack with no layer, for an unknown cause. So the zero of these shifts is unsure by about that much, and those from the blank were mostly more negative than the measured ones. This layer's mean shift is negative from the blank and positive from the stack with no layer, so the calculation doesn't show which way it moves a threshold.", "threshold_shift_of_all_cells_V": {"mean": -0.088, "standard_error": 0.078, "cells": 126, "mean_from_the_stack_with_no_layer": 0.186}, "r2SCAN": {"vacuum_step_hafnia_less_silica_eV": -2.124, "slab_gap_eV": 2.356, "highest_filled_state_shares": {"O": 0.9, "Si": 0.05, "Hf": 0.0, "Lu": 0.05, "Nb": 0.0}, "lowest_empty_state_shares": {"O": 0.33, "Si": 0.0, "Hf": 0.18, "Lu": 0.01, "Nb": 0.48}, "threshold_shift_V": 0.736, "largest_force_left_eV_per_angstrom": 0.062, "dopants": {"Lu": {"effective_coordination_number": 5.17, "oxygen_bond_angstrom": 2.214, "share_of_its_oxygens_on_Si": 0.56, "share_of_its_oxygens_on_Hf": 0.52}, "Nb": {"effective_coordination_number": 3.96, "oxygen_bond_angstrom": 1.858, "share_of_its_oxygens_on_Si": 0.0, "share_of_its_oxygens_on_Hf": 0.88}}, "Si_O_Si_bridges": 40, "oxygens_on_one_Si": 16, "O_O_bonds": 0}, "structure_from_the_learned_potentials": {"cell_angstrom": [10.5, 10.5, 29.0], "elements": "O O O Si O O Si Si O O O O O O Si O O Si Si O O O Si O O Si Si Si Si O O O Si Si O O O O O O O O O Si O Si O O O O O O Si Si Si O Si O Si O Si O O Si O Si Si O O O O O O O Hf O O O Hf O O O Hf O O O O Hf Hf Hf O Hf Hf Hf O Hf Hf O Hf O Hf Hf O O O Hf Hf O O O O O Hf O O O Hf O O O Hf Hf O Hf O Hf Hf O O O O O O O O O Hf O O O O O O O O O O O Lu O Nb Lu O O Lu Lu O Lu O Lu O O O O O Nb", "tags": "0010101110110011100001100000111101010111100011001100110001111111000011002121222112111212221121211121112122122111121222122221211111122211222212121111111111111111111111", "positions_angstrom": [[1.993, 1.491, 8.743], [4.124, 2.274, 7.346], [3.072, 9.795, 9.852], [9.264, 4.665, 5.822], [8.665, 9.157, 10.049], [5.684, 2.677, 5.314], [4.627, 9.993, 9.431], [1.933, 3.778, 14.14], [8.171, 1.198, 10.077], [8.797, 4.752, 7.376], [7.155, 8.111, 11.959], [0.577, 5.691, 9.44], [2.145, 7.383, 7.806], [10.11, 0.345, 8.498], [6.142, 4.807, 10.584], [8.492, 7.497, 15.249], [3.323, 3.212, 9.757], [0.971, 0.713, 7.735], [4.201, 2.12, 5.74], [4.209, 0.537, 5.378], [8.827, 8.846, 5.831], [1.436, 2.261, 13.754], [8.65, 10.469, 9.105], [0.707, 1.694, 6.452], [6.186, 9.282, 5.811], [2.077, 8.446, 6.573], [9.853, 7.606, 6.141], [4.667, 9.713, 6.199], [5.154, 1.868, 11.318], [9.656, 8.105, 12.354], [7.219, 5.053, 11.784], [6.642, 4.629, 9.043], [0.854, 7.152, 8.77], [8.545, 4.447, 12.476], [7.365, 2.613, 7.445], [5.503, 3.421, 11.018], [4.688, 10.034, 7.787], [2.404, 8.219, 12.087], [9.775, 5.126, 11.684], [0.949, 8.264, 9.914], [6.463, 1.324, 12.141], [10.065, 7.369, 7.767], [2.804, 2.816, 5.167], [7.881, 3.848, 8.363], [5.144, 0.929, 9.944], [1.061, 9.78, 16.059], [1.689, 9.894, 7.178], [1.978, 3.761, 7.444], [8.603, 2.792, 12.318], [5.386, 6.248, 10.623], [3.549, 8.567, 5.898], [7.71, 10.076, 7.834], [1.969, 9.136, 10.806], [10.32, 4.481, 10.266], [2.926, 2.761, 8.313], [8.186, 3.61, 5.148], [1.425, 3.113, 6.059], [5.314, 8.786, 10.302], [8.011, 1.383, 11.713], [8.64, 10.487, 12.322], [5.674, 7.648, 11.426], [8.48, 5.081, 14.001], [2.409, 9.098, 15.51], [8.524, 8.953, 11.654], [9.304, 6.249, 5.405], [7.235, 2.443, 5.823], [7.643, 9.903, 6.224], [7.726, 0.898, 5.532], [8.995, 3.771, 9.558], [3.846, 1.669, 12.175], [0.268, 4.088, 5.488], [0.856, 7.983, 5.59], [8.343, 4.846, 23.799], [2.314, 8.078, 18.44], [1.799, 3.093, 23.423], [0.014, 2.91, 17.186], [8.341, 1.347, 23.795], [0.327, 10.094, 22.038], [9.714, 8.344, 22.324], [6.533, 0.785, 16.497], [6.952, 4.942, 19.486], [0.325, 3.096, 22.036], [0.173, 2.016, 15.317], [2.856, 4.75, 18.069], [6.571, 5.495, 16.61], [3.05, 10.101, 21.84], [6.933, 1.436, 19.786], [1.8, 10.094, 23.425], [1.8, 6.593, 23.419], [7.05, 6.594, 23.427], [8.707, 2.104, 15.033], [8.008, 3.221, 19.743], [4.466, 8.346, 22.322], [9.975, 6.112, 15.096], [3.094, 8.346, 23.791], [5.6, 0.862, 18.358], [3.201, 6.535, 19.635], [4.115, 8.27, 20.276], [7.046, 3.093, 23.424], [0.082, 8.771, 16.882], [3.487, 3.15, 19.531], [0.262, 1.282, 18.543], [0.651, 1.345, 23.851], [2.517, 4.768, 13.059], [3.094, 4.843, 23.79], [9.713, 1.344, 22.324], [4.322, 4.477, 16.453], [5.902, 8.348, 23.852], [5.576, 3.093, 22.034], [8.203, 7.416, 18.096], [4.138, 1.215, 20.036], [9.7, 4.277, 19.698], [3.064, 9.863, 19.661], [3.052, 6.596, 21.836], [4.85, 6.764, 18.264], [5.578, 6.596, 22.037], [4.461, 1.343, 22.324], [0.653, 4.847, 23.849], [6.728, 9.623, 18.631], [8.301, 10.094, 21.84], [7.049, 10.094, 23.424], [9.712, 4.845, 22.324], [8.344, 8.344, 23.797], [0.683, 4.487, 18.34], [0.653, 8.342, 23.85], [0.188, 7.683, 18.566], [8.275, 10.197, 19.73], [0.114, 10.396, 14.834], [4.163, 6.27, 15.451], [9.467, 1.458, 20.162], [4.211, 4.852, 20.254], [8.3, 6.594, 21.841], [0.328, 6.594, 22.03], [5.902, 4.844, 23.848], [0.947, 7.086, 14.293], [1.172, 6.139, 19.541], [4.465, 4.844, 22.32], [5.9, 1.344, 23.85], [3.047, 3.09, 21.836], [3.092, 1.346, 23.799], [1.575, 2.752, 19.272], [8.298, 3.098, 21.84], [9.619, 8.57, 20.052], [5.58, 10.095, 22.031], [1.179, 10.364, 11.525], [4.764, 2.815, 17.951], [0.491, 4.211, 14.884], [5.784, 3.444, 15.357], [6.527, 6.785, 14.622], [1.258, 0.757, 16.76], [6.717, 6.289, 18.242], [4.029, 8.265, 16.706], [6.038, 8.347, 15.976], [4.08, 10.118, 17.933], [3.006, 6.71, 13.506], [7.929, 9.105, 16.665], [9.12, 0.159, 17.947], [2.109, 1.894, 11.063], [7.761, 3.032, 17.692], [0.67, 9.06, 13.235], [10.448, 6.011, 17.164], [1.212, 10.294, 19.372], [0.715, 3.276, 10.708], [2.957, 3.624, 15.42], [5.034, 7.357, 12.926], [7.193, 2.477, 16.042]]}, "structure_after_r2SCAN": {"cell_angstrom": [10.5, 10.5, 29.0], "elements": "O O O Si O O Si Si O O O O O O Si O O Si Si O O O Si O O Si Si Si Si O O O Si Si O O O O O O O O O Si O Si O O O O O O Si Si Si O Si O Si O Si O O Si O Si Si O O O O O O O Hf O O O Hf O O O Hf O O O O Hf Hf Hf O Hf Hf Hf O Hf Hf O Hf O Hf Hf O O O Hf Hf O O O O O Hf O O O Hf O O O Hf Hf O Hf O Hf Hf O O O O O O O O O Hf O O O O O O O O O O O Lu O Nb Lu O O Lu Lu O Lu O Lu O O O O O Nb", "tags": "0010101110110011100001100000111101010111100011001100110001111111000011002121222112111212221121211121112122122111121222122221211111122211222212121111111111111111111111", "positions_angstrom": [[1.993, 1.491, 8.743], [4.124, 2.274, 7.346], [3.14, 9.824, 9.821], [9.264, 4.665, 5.822], [8.662, 9.143, 10.019], [5.684, 2.677, 5.314], [4.686, 10.041, 9.406], [2.039, 3.784, 13.865], [8.174, 1.187, 10.054], [8.797, 4.752, 7.376], [7.227, 8.055, 11.953], [0.59, 5.711, 9.464], [2.145, 7.383, 7.806], [10.11, 0.345, 8.498], [6.142, 4.821, 10.564], [8.678, 7.572, 14.954], [3.355, 3.208, 9.753], [0.971, 0.713, 7.735], [4.201, 2.12, 5.74], [4.209, 0.537, 5.378], [8.827, 8.846, 5.831], [1.51, 2.286, 13.458], [8.657, 10.462, 9.083], [0.707, 1.694, 6.452], [6.186, 9.282, 5.811], [2.077, 8.446, 6.573], [9.853, 7.606, 6.141], [4.667, 9.713, 6.199], [5.182, 1.878, 11.305], [9.734, 8.086, 12.263], [7.222, 5.102, 11.773], [6.629, 4.615, 9.032], [0.854, 7.152, 8.77], [8.544, 4.421, 12.418], [7.365, 2.613, 7.445], [5.531, 3.444, 11.065], [4.688, 10.034, 7.787], [2.478, 8.223, 11.948], [9.8, 5.111, 11.687], [0.943, 8.328, 9.848], [6.477, 1.307, 12.136], [10.065, 7.369, 7.767], [2.804, 2.816, 5.167], [7.881, 3.848, 8.363], [5.202, 0.973, 9.916], [1.214, 9.874, 15.837], [1.689, 9.894, 7.178], [1.978, 3.761, 7.444], [8.59, 2.785, 12.238], [5.414, 6.281, 10.564], [3.549, 8.567, 5.898], [7.71, 10.076, 7.834], [2.003, 9.166, 10.711], [10.324, 4.487, 10.246], [2.926, 2.761, 8.313], [8.186, 3.61, 5.148], [1.425, 3.113, 6.059], [5.425, 8.848, 10.259], [8.013, 1.355, 11.678], [8.636, 10.458, 12.304], [5.734, 7.686, 11.342], [8.49, 5.024, 13.96], [2.51, 9.162, 15.214], [8.578, 8.935, 11.615], [9.304, 6.249, 5.405], [7.235, 2.443, 5.823], [7.643, 9.903, 6.224], [7.726, 0.898, 5.532], [8.972, 3.803, 9.574], [3.89, 1.642, 12.167], [0.268, 4.088, 5.488], [0.856, 7.983, 5.59], [8.496, 4.918, 23.48], [2.454, 8.153, 18.155], [1.952, 3.166, 23.104], [0.14, 2.978, 16.931], [8.494, 1.419, 23.476], [0.481, 10.167, 21.719], [9.867, 8.416, 22.005], [6.674, 0.9, 16.186], [7.102, 5.048, 19.159], [0.479, 3.168, 21.717], [0.299, 2.074, 15.08], [2.995, 4.805, 17.789], [6.713, 5.584, 16.315], [3.204, 10.174, 21.521], [7.085, 1.523, 19.458], [1.953, 10.167, 23.106], [1.953, 6.665, 23.1], [7.204, 6.666, 23.108], [8.853, 2.143, 14.791], [8.139, 3.322, 19.416], [4.619, 8.418, 22.002], [10.087, 6.112, 14.875], [3.247, 8.418, 23.472], [5.748, 0.932, 18.029], [3.351, 6.608, 19.321], [4.276, 8.338, 19.967], [7.2, 3.166, 23.105], [0.248, 8.851, 16.646], [3.644, 3.221, 19.23], [0.426, 1.353, 18.282], [0.804, 1.417, 23.532], [2.659, 4.746, 12.785], [3.247, 4.916, 23.47], [9.867, 1.417, 22.005], [4.414, 4.488, 16.147], [6.056, 8.42, 23.533], [5.729, 3.165, 21.714], [8.368, 7.515, 17.77], [4.303, 1.28, 19.721], [9.848, 4.353, 19.431], [3.234, 9.927, 19.34], [3.205, 6.668, 21.516], [4.984, 6.871, 17.958], [5.731, 6.668, 21.718], [4.614, 1.416, 22.005], [0.806, 4.919, 23.53], [6.881, 9.703, 18.311], [8.455, 10.167, 21.521], [7.202, 10.167, 23.104], [9.865, 4.917, 22.005], [8.497, 8.417, 23.478], [0.839, 4.542, 18.078], [0.806, 8.414, 23.531], [0.308, 7.716, 18.28], [8.418, 10.283, 19.409], [0.201, 10.466, 14.655], [4.196, 6.299, 15.242], [9.618, 1.532, 19.861], [4.374, 4.924, 19.94], [8.453, 6.667, 21.522], [0.481, 6.666, 21.711], [6.055, 4.916, 23.529], [1.085, 7.051, 14.12], [1.322, 6.2, 19.253], [4.618, 4.916, 22.0], [6.053, 1.416, 23.531], [3.2, 3.162, 21.517], [3.246, 1.418, 23.48], [1.73, 2.828, 18.996], [8.451, 3.17, 21.52], [9.77, 8.647, 19.751], [5.733, 10.168, 21.712], [1.213, 10.369, 11.463], [4.903, 2.885, 17.643], [0.607, 4.241, 14.605], [5.873, 3.533, 15.028], [6.74, 6.82, 14.299], [1.458, 0.845, 16.512], [6.855, 6.408, 17.924], [4.181, 8.31, 16.376], [6.209, 8.37, 15.7], [4.252, 10.168, 17.614], [3.089, 6.688, 13.305], [8.094, 9.196, 16.326], [9.28, 0.247, 17.647], [2.126, 1.912, 11.076], [7.893, 3.138, 17.374], [0.771, 9.035, 13.145], [10.57, 6.046, 16.894], [1.385, 10.385, 19.106], [0.71, 3.264, 10.628], [3.024, 3.6, 15.17], [5.079, 7.431, 12.825], [7.314, 2.595, 15.718]]}, "run_times": ["melt and quench of 2 cells with the learned potential PET-MAD, 64 runs (166 atoms): 3,004 to 6,030 s each on 4 vCPUs (AMD EPYC).", "r²SCAN relaxation, 127 runs (166 atoms): 113 to 1,209 s each on 16 vCPUs (AMD EPYC, Intel Xeon).", "HSE06 single point, 4 runs (166 atoms): 428 to 587 s each on 16 vCPUs (AMD EPYC)."]}